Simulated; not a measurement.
{"formula": "Ti4SnS8", "space_group": "R-3m", "property": "band gap", "method": {"name": "HSE06, without phonons or spin–orbit coupling", "program": "dft", "known_error": "In our tests HSE06 and r²SCAN disagreed on which magnets are half-metals, as on Co₂MnSi and Co₂FeSi, and we have no test of one spin's gap against measurement."}, "notes": ["HSE06 exaggerates a metal's splitting of the spins, and can make a half-metal of one that really has no such gap, or no moments.", "The calculation keeps the crystal's symmetry, so it could miss a gap that needs orbitals or charges to order, or atoms to pair.", "The remaining notes are on the crystal's structure and ground state.", "Without a U, r²SCAN can turn an insulating sulfide or selenide with moments into a metal, as r²SCAN did GaV₄S₈ in our tests, though most such metals had no gap in HSE06 either."], "caution": "Some of these results are doubtful; see the notes after them.", "values": {"band_gap_eV": 0.0, "gap_of_one_spin_eV": 0.68, "sizes_of_the_largest_moments_within_atomic_spheres_μB": {"Ti": 0.45}}, "structure": {"cell": {"a": 6.872, "c": 20.342}, "sites": [["Ti", "3a", 0, 0, 0], ["Ti", "9e", 0.5, 0, 0], ["Sn", "3b", 0, 0, 0.5], ["S", "6c", 0, 0, 0.2645], ["S", "18h", 0.1664, 0.8336, 0.0709]], "relaxed_in": "r²SCAN", "starting_structure": "a calculated one from the Alexandria database"}, "ground_state": {"method": "r²SCAN", "program": "dft", "energy_above_hull_meV_per_atom": 15, "band_gap_eV": 0.0, "band_gap_with_spin_orbit_eV": 0.0, "magnetic_order": "ferromagnetic", "kind_of_order_is_decided_in_this_method": false}, "notes_on_the_results": {"notes": ["It is a half-metal in HSE06: the minority spin has a gap of 0.68 eV, with the Fermi level about 0.3 eV above the gap's lower edge.", "In r²SCAN it isn't a half-metal.", "HSE06's run for the gap ends with other moments than the ground state's: the net moment per formula unit goes from 1.18 to 2.00 μB.", "The remaining notes are on the crystal's structure and ground state.", "The magnetic order is undecided, since the lowest states are too close to rank with confidence. DFT often gives a metal weak moments that the real one lacks, so this one's may not be real."]}, "run_times": {"this_property": ["HSE06 single point with band energies (13 atoms, 4×4×4 k-mesh, bands at 5 k-points, spin-polarised): 69 s on 16 vCPUs (AMD EPYC).", "HSE06 single point with band energies (13 atoms, 4×4×4 k-mesh, bands at 5 k-points, spin-polarised): 44 s on 32 vCPUs (AMD EPYC).", "PBEsol+U single point, 6 runs (13 atoms, 16 k-points, spin-polarised): 7 to 20 s each on 4 vCPUs, summing to 63 s.", "PBEsol+U search for the lowest filling of the orbitals (13 atoms, 16 k-points, spin-polarised, light settings): 40 s on 4 vCPUs (AMD EPYC).", "Together these used 49 vCPU-minutes."]}}